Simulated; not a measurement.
{"formula": "FeRh", "space_group": "Pm-3m", "property": "magnetic ground state among collinear orders", "method": {"name": "r²SCAN", "program": "dft", "known_error": "On metals of V to Ni other than oxides and halides in our tests, it told rightly whether a magnet has a net moment or is an antiferromagnet in 82 of 96, made strong magnets' net moments 14% too large on average, and gave moments to 13 of 22 that have no magnetic order."}, "notes": ["The moments are spins alone, and a site's is that within a sphere whose radius is about 0.4 of its atom's shortest bond.", "Moments that are too large can reverse the polarisation's sign, as they do in iron.", "In our tests r²SCAN made most magnetic metals' net moments too large, a few by over half. A weak moment can be several times too large, and even a large one may not be real."], "caution": "Some of these results are doubtful; see the notes after them.", "structure": {"cell": {"a": 2.992}, "sites": [["Fe", "1a", 0, 0, 0], ["Rh", "1b", 0.5, 0.5, 0.5]], "relaxed_in": "r²SCAN", "starting_structure": "a measured one from the Crystallography Open Database"}, "values": {"magnetic_order": "ferromagnetic", "kind_of_order_is_decided_in_this_method": true, "net_moment_μB_per_formula_unit": 4.41, "magnetisation_T": 1.92, "site_moments_μB": {"Fe": 3.43, "Rh": 1.1}, "spin_polarisation_at_fermi_level_percent": -82, "list_of_orders": [{"order": "parallel spins", "energy_meV_per_magnetic_atom": 0}, {"order": "spins opposed in all of the Fe–Fe pairs at 2.99 Å", "energy_meV_per_magnetic_atom": 58}, {"order": "spins opposed in 1/6 of the Fe–Fe pairs at 2.99 Å", "energy_meV_per_magnetic_atom": 91}, {"order": "spins opposed in 1/3 of the Fe–Fe pairs at 2.99 Å", "energy_meV_per_magnetic_atom": 103}]}, "measured": ["The measured magnetic order of its Fe atoms is antiferromagnetic, with nearest Fe neighbours antiparallel and (111) planes ferromagnetic, by neutron scattering (quoted by Lee et al., arXiv:1104.5258, 2011).", "The measured ordered moment of its Fe atoms is 3.3 μB, in the antiferromagnetic phase, by neutron diffraction (quoted by Wolloch et al., arXiv:1608.04268, 2016).", "A real order can be non-collinear, or repeat over a longer distance than any of the few arrangements that are calculated.", "An ordered moment that is measured by neutrons includes the orbital part, and in an antiferromagnet is lowered by zero-point fluctuations of the spins, while a calculated one is the spin within a sphere.", "Measured: ordered moment 3 μB (CsCl structure, for Fe, neutron scattering).", "Measured: ordered moment 0.9 μB (CsCl type, for Rh, ferromagnetic state above the metamagnetic transition).", "Measured: saturation moment per atom 1.85 μB (CsCl-type, polycrystal, 52.0 at.% Rh; high-temperature ferromagnetic phase, extrapolated to 0 K, magnetization)."], "ground_state": {"method": "r²SCAN", "program": "dft", "energy_above_hull_meV_per_atom": 0}, "notes_on_the_results": {"notes": ["By their coarse meshes of k-points, the list's energies can be several meV off.", "The polarisation is averaged over about 0.1 eV, and is negative since it favours the minority spin.", "This is the lowest state found from eight collinear starts. The list's distances and energies, per Fe, are from rougher runs with fewer k-points, on the structure relaxed from parallel spins. With the two compared states relaxed and with the full k-points, the best other state lies 56 meV per Fe higher. The list leaves out further states, from +216 up.", "The ground state leaves out spin–orbit coupling, which is strong on Rh, and can change or remove the moments, and with them the order and any gap."]}}